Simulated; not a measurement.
{"formula": "Na2S2", "space_group": "P6_3/mmc", "property": "dielectric response", "method": {"name": "r²SCAN perturbation theory, at 0 K", "program": "dft", "known_error": "In our tests against measurements, in r²SCAN, electronic permittivities of main-group and closed-shell compounds were typically 4% too high (65 crystals), and static ones under 20 were 4% off (85, mostly measured at room temperature)."}, "notes": ["The indices and the reflectance, at normal incidence, hold well below the gap and above the vibrations, and the polarisability is by Clausius and Mossotti's relation. A single permittivity is a mean over directions, and the single index and the reflectance follow from the mean electronic permittivity. The principal indices are listed lowest first, and the birefringence is their spread.", "Tensors have x along a and y in the plane of a and b, and a Born tensor is that of the atom at its site's listed position, with a row for each direction of the field. An element's sites are numbered in the structure's order.", "The listed frequencies are harmonic, at Γ and transverse, with each degenerate set given once. Stability away from Γ wasn't calculated.", "The remaining notes are on the crystal's structure and ground state.", "The gap in r²SCAN is typically 20 to 30% too narrow, by our tests."], "caution": "Some of these results are doubtful; see the notes after them.", "values": {"static_permittivity": 6.97, "electronic_permittivity": 3.73, "ionic_permittivity": 3.23, "refractive_index": 1.93, "principal_refractive_indices": [1.804, 1.804, 2.167], "birefringence": 0.363, "reflectance_below_the_gap": 0.101, "electronic_polarisability_Å3_per_formula_unit": 10.0, "static_permittivity_tensor": [[5.79, 0, 0], [0, 5.79, 0], [0, 0, 9.32]], "electronic_permittivity_tensor": [[3.25, 0, 0], [0, 3.25, 0], [0, 0, 4.7]], "born_charges_e": [{"site": "Na1", "mean": 1.16, "tensor": [[1.13, 0, 0], [0, 1.13, 0], [0, 0, 1.24]]}, {"site": "Na2", "mean": 0.95, "tensor": [[1.05, 0, 0], [0, 1.05, 0], [0, 0, 0.75]]}, {"site": "S", "mean": -1.06, "tensor": [[-1.09, 0, 0], [0, -1.09, 0], [0, 0, -0.99]]}], "infrared_active_frequencies_cm-1": [135, 157, 179, 231], "permittivity_that_each_adds": [1.52, 0.84, 0.02, 0.85], "other_optical_frequencies_cm-1": [67, 90, 110, 141, 177, 180, 182, 230, 439, 450], "highest_polar_longitudinal_frequency_cm-1": 280}, "structure": {"cell": {"a": 4.457, "c": 10.214}, "sites": [["Na", "2a", 0, 0, 0], ["Na", "2c", "1/3", "2/3", 0.25], ["S", "4f", "1/3", "2/3", 0.6443]], "relaxed_in": "r²SCAN", "starting_structure": "a calculated one from the Materials Project"}, "measured": ["The measured highest Raman-active phonon that isn't an LO mode is 450 cm⁻¹, the S–S stretch, by Raman scattering, on a powder (Zhang, thesis, 2019).", "A measured frequency includes anharmonicity, which a harmonic one leaves out, and a mode that the measurement doesn't see can lie higher."], "ground_state": {"method": "r²SCAN", "program": "dft", "energy_above_hull_meV_per_atom": 0, "magnetic_order": "none"}, "notes_on_the_results": {"notes": ["The k-mesh may be coarse for the vibrations. It wasn't refined further, since a small error in their forces would change the static permittivity by under 4%.", "Of the 3.23 that the ions add to the mean permittivity, 1.52 comes from the vibration at 135 cm⁻¹ (kinetic energy 58% Na and 42% S), 0.85 from that at 231 cm⁻¹ (70% Na and 30% S) and 0.84 from that at 157 cm⁻¹ (88% Na and 12% S). The polar vibrations' mean frequency, weighted by what each adds and taken over inverse squares, is 155 cm⁻¹.", "The lowest optical vibration's kinetic energy is 72% S and 28% Na, and the highest one's 100% S.", "The structure's symmetry forbids piezoelectricity."]}, "run_times": {"this_property": ["r²SCAN DFPT Γ-point phonons, permittivity and Born charges with their ground state (8 atoms, 108 k-points, further k-points of its own for the field's response): 18 s on 16 vCPUs (AMD EPYC)."]}}